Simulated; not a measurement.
{"formula": "Rb2PdBr6", "space_group": "Fm-3m", "property": "lattice thermal conductivity", "of": {"temperature_K": 600}, "method": {"name": "the phonons' Boltzmann equation with three-phonon, four-phonon and isotope scattering, and wave-like tunnelling between branches, on forces from r²SCAN+rVV10", "program": "The DFT code, phono3py 4.13 and FourPhonon 1.3, with our own scripts for the force constants", "known_error": "In our tests near 300 K, some in PBEsol, crystals that were too anharmonic for this method or had imaginary modes came out at 0.3 to 4 times the measured value."}, "notes": ["The crystal is taken as perfectly ordered, and any mixing of its elements on one kind of site, as in a solid solution, would usually lower the conductivity, and greatly if their masses differ widely.", "Wavevectors q are in the reciprocal axes of the conventional cell."], "caution": "Some of these results are doubtful; see the notes after them.", "values": {"conductivity_W_per_m_K": null}, "structure": {"cell": {"a": 10.308}, "sites": [["Rb", "8c", 0.25, 0.25, 0.25], ["Pd", "4a", 0, 0, 0], ["Br", "24e", 0.241, 0, 0]], "relaxed_in": "r²SCAN+rVV10", "starting_structure": "a calculated one from the Materials Project"}, "ground_state": {"method": "r²SCAN+rVV10", "program": "dft", "energy_above_hull_meV_per_atom": 0, "magnetic_order": "none"}, "notes_on_the_results": {"notes": ["The conductivity isn't settled, since in displacements as large as thermal motion's at 600 K the cubic forces are 31.6% of the harmonic ones, and we trust force constants of the lattice at rest only up to 30%. The fitted force constants give no imaginary phonon.", "Its phonons' widths are on average 23.0% of their frequencies, counting none as over 100%, where we trust this perturbation theory only up to 8%. Without four-phonon scattering, whose calculated rates are unsure once they are so high, the mean width would be 12.2%. The solution itself came to 0.24 W/(m K), as a mean over directions. That and the figures below may be far off, and count as no values. In our tests, crystals that were too anharmonic mostly came out at 0.4 to 0.9 times their measured conductivities, but CuI at 4 times. The force constants were fitted to the forces in 56 randomly displaced supercells, with Born charges found by perturbation theory with r²SCAN.", "The heat capacity is 1.35 MJ/(m³ K). In displacements as large as classical thermal motion's, the cubic forces are 32% of the harmonic ones. The strongest bonds set that figure, which says little of a loosely held atom. Over all the modes, most of which carry little heat, the phonons' widths are on average 23.0% of their frequencies, and would be 12.2% without four-phonon scattering. Four-phonon collisions make 35% of the scattering of those that carry the heat.", "Half of the heat is carried by phonons below 21 cm⁻¹, and nine tenths below 54, in a spectrum that reaches 261 and whose widest gap runs from 195 to 245. Half is carried by free paths of over 3.0 nm, in modes that hold 0.72% of the heat capacity. Half is carried by phonons that are faster than 1.4 km/s, and half by those that live longer than 2.2 ps. These medians follow whichever modes still carry the heat, so more scattering can raise them.", "By frequency, in steps of 20 cm⁻¹ from zero, the shares of the heat are 48, 29, 14, 2, 2 and 1%, with 4% above 120. By branch, counted from the lowest at each wavevector, the first 6 carry 26, 25, 23, 3, 2 and 12%, and the other 21 together 9%.", "These are the 8 modes with the largest shares of the heat on this mesh of 1,331 wavevectors, each with its number of equivalent wavevectors, its frequency, speed and lifetime, and their joint share: branch 3 at q = (1/11, 1/11, 1/11), ×8, 14 cm⁻¹, 2.7 km/s, 10 ps, 9.2%; branch 3 at q = (2/11, 0, 0), ×6, 14 cm⁻¹, 2.4 km/s, 14 ps, 6.9%; branch 1 at q = (3/11, 1/11, 1/11), ×24, 14 cm⁻¹, 1.5 km/s, 7.3 ps, 4.5%; branch 2 at q = (1/11, 1/11, 1/11), ×8, 7 cm⁻¹, 1.3 km/s, 16 ps, 3.6%; branch 1 at q = (1/11, 1/11, 1/11), ×8, 7 cm⁻¹, 1.3 km/s, 16 ps, 3.6%; branch 2 at q = (3/11, 1/11, 1/11), ×24, 15 cm⁻¹, 1.5 km/s, 5.4 ps, 3.1%; branch 1 at q = (2/11, 2/11, 0), ×12, 10 cm⁻¹, 1.2 km/s, 14 ps, 2.8%; branch 2 at q = (2/11, 2/11, 0), ×12, 14 cm⁻¹, 1.6 km/s, 6.5 ps, 2.5%. The modes nearest Γ also stand for the longer waves that the mesh misses, so their shares, and those of the lowest frequencies, depend on the mesh. The four-phonon rates are sampled at random, so the lifetime and share of a mode that is scattered mostly that way can be far off.", "It would be 45% higher without four-phonon scattering, the same with one isotope of each element, and 1% lower by relaxation times, which treat every collision as resisting the flow. Tunnelling between modes gives 44% of it, or 0.10 W/(m K), which is left out of the shares of the heat above. Our own correction for the longest sound waves, which phono3py's mesh samples poorly, gives 7% of the conductivity. In grains of 100 nm, whose walls scatter every phonon, it is 0.22 W/(m K), or 92% as much. That includes 0.10 W/(m K) of tunnelling, which was calculated again with the walls' scattering added to the modes' widths. Of the heat in those grains, tunnelling aside, half is carried below 22 cm⁻¹ and nine tenths below 61, and the lowest three branches carry 71%. Tunnelling isn't calculated again for the mean values without four-phonon scattering and with one isotope of each element, but is held at 0.10 W/(m K).", "By the fitted force constants, the lowest optical mode at Γ is 30 cm⁻¹, with 100% of its kinetic energy on Br; and the lowest mode of the waves that double the cell, at L, is 27 cm⁻¹, moving the atoms mostly across the wavevector, with 69% of its kinetic energy on Br, 15% on Rb and 15% on Pd. Under 40 cm⁻¹ the fit can be off by tens of cm⁻¹, and can hide a weak instability. A mode can be low because its atoms are heavy, so these shares needn't show which atom is held most loosely.", "At 600 K its phonons are strongly damped. Heat then also shifts their frequencies, which is left out, and can change the value by a third or more.", "A separate calculation of its harmonic spectrum, by frozen waves, found no imaginary mode at its own wavevectors.", "The remaining notes are on the crystal's structure and ground state.", "In our tests on compounds of Rh, Ir, Pd, Pt or Au with oxygen or a halogen, so narrow a gap in r²SCAN+rVV10 was typically 45 to 65% narrower than HSE06's, which may itself be too wide."]}, "run_times": {"this_property": ["Drawing of randomly displaced supercells: 1 s on 4 vCPUs (AMD EPYC).", "r²SCAN+rVV10 single point, 60 runs: from 8 s (27 atoms, 9 k-points) to 23 s (27 atoms, 32 k-points) on 16 vCPUs (AMD EPYC), summing to 14 min.", "r²SCAN DFPT permittivity and Born charges with their ground state (9 atoms, 5×5×5 k-mesh, further k-points of its own for the field's response): 14 s on 16 vCPUs (AMD EPYC).", "phono3py and FourPhonon, phonon Boltzmann transport with three-phonon scattering and randomly sampled four-phonon processes, after a fit of force constants to given forces (9 atoms, 1,331 three-phonon q-points): 70 s on 16 vCPUs (AMD EPYC).", "Together these used 4.0 vCPU-hours."]}}